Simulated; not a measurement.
{"formula": "Sr4Se3S", "space_group": "R-3m", "property": "point defect", "of": {"defect": "F on S's site"}, "method": {"name": "DD-RSH-CAM supercell at one k-point, with the atoms held where r²SCAN+rVV10 left them after a search in PBEsol, and corrected for its size", "program": "VASP 6.6.1, with our DFT code for the band gap and the permittivities, and pydefect 0.10.1 for the correction", "known_error": "Seventeen donors' levels were 0.19 eV from measured ones on average, but the six deeper than 0.1 eV were 0.4 off and the worst 1.7."}, "notes": ["Charges from +1 to −1 were calculated, in a supercell of 56 atoms whose images lie 11.6 Å apart. There, at one mean-value k-point, away from Γ, VASP relaxed twelve defect structures with PBEsol, and then, with r²SCAN+rVV10, the best at each charge that the defect held. A relaxation stops, often at its first step in the second functional, once it is predicted to gain under 4 meV more in the first or 8 meV in the second, and that gain is counted. One that runs out of steps may have up to 50 meV left. The size correction (after Kumagai and Oba) uses a static permittivity of 10.2.", "Only the nearest neighbours are listed, so longer bonds may be left out.", "The remaining notes are on the crystal's structure and ground state.", "The gap in r²SCAN+rVV10 is typically 20 to 30% too narrow, by our tests."], "caution": "Some of these results are doubtful; see the notes after them.", "structure": {"cell": {"a": 4.373, "c": 42.869}, "sites": [["Sr", "6c", 0, 0, 0.127], ["Sr", "6c", 0, 0, 0.3757], ["Se", "3a", 0, 0, 0], ["Se", "6c", 0, 0, 0.2486], ["S", "3b", 0, 0, 0.5]], "relaxed_in": "r²SCAN+rVV10", "starting_structure": "a calculated one from the Materials Project"}, "values": {"host_band_gap_eV": 3.78, "stable_charges": [1, 0], "transition_levels": [{"charges": "+1/0", "above_valence_band_eV": null, "below_conduction_band_eV": null}]}, "ground_state": {"method": "r²SCAN+rVV10", "program": "our DFT code", "energy_above_hull_meV_per_atom": 4, "magnetic_order": "none"}, "notes_on_the_results": {"notes": ["VASP then ran DD-RSH-CAM on three of the defect's structures and on the perfect cell, with the atoms held. Those are the states that were stable in r²SCAN or might become so, and the hybrid hasn't tested any other charge. The valence-band top is the perfect cell's highest level, moved by r²SCAN's step from its k-point to the true top, and the gap of 3.8 eV is DD-RSH-CAM's by our DFT code. DD-RSH-CAM's share of exact exchange falls from 100% at short range to 22% at long range, which is the inverse of the crystal's electronic permittivity, and is half way between at 0.4 Å.", "A carrier that is widely spread in r²SCAN isn't shown to be localised in the hybrid. In so small a cell its exchange with itself and the size correction then make its level too deep, so that isn't settled.", "As the Fermi level rises through the gap, the defect's charge goes from +1 to 0. (+1/0) isn't settled, and came out 3.30 eV above the valence-band top and 0.48 eV below the conduction-band bottom. No negative state was found to be stable in the gap (though the crossing (0/−1) lies only 0.14 eV inside the conduction band).", "Counting from the valence-band top, the study from r²SCAN+rVV10's energies, in HSE06's gap of 3.1 eV, has (+1/0) not settled.", "At a charge of +1, it has 3 Sr at 2.54 to 2.62 Å, where S had 6 Sr at 3.04 Å (of which 3 Sr are now 3.76 to 3.85 Å away), and lies 0.8 Å off the site. At a charge of 0, with one unpaired electron and 68% of the atoms' spin on three Sr and one F, it has 3 Sr at 2.41 to 2.44 Å, where S had 6 Sr at 3.04 Å (of which 3 Sr are now 4.06 to 4.13 Å away), and lies 1.4 Å off the site.", "At a charge of 0 the structure wasn't relaxed in the hybrid, and may spread the electron too far in so polar a crystal, so its level may be deeper."]}, "run_times": {"this_property": ["Our DFT code, r²SCAN DFPT permittivity and Born charges with their ground state (8 atoms, 49 k-points, further k-points of its own for the field's response): 29 s on 4 vCPUs (Intel Xeon 6975P-C).", "Our DFT code, RPA@r²SCAN dielectric matrix at one q-point with its ground state (8 atoms, 4 k-points, 987 empty bands, 150 eV screening cutoff): 20 s on 16 vCPUs (Intel Xeon).", "Our DFT code, DD-RSH-CAM single point (8 atoms, 49 k-points): 60 s on 16 vCPUs (Intel Xeon).", "Our DFT code, DD-RSH-CAM's screened stand-in single point with band energies (8 atoms, 49 k-points, bands at 1 k-point): 51 s on 16 vCPUs (Intel Xeon).", "Our DFT code, r²SCAN single point, 2 runs (8 atoms): 5 s (49 k-points) and 12 s (196 k-points) on 4 vCPUs (AMD EPYC).", "Our DFT code, r²SCAN single point with band energies, 2 runs (8 atoms, 49 k-points): 9 s (bands at 9 k-points) and 11 s (bands at 41 k-points) on 4 vCPUs (AMD EPYC).", "Our DFT code, HSE06 single point with band energies (8 atoms, 49 k-points, bands at 1 k-point): 26 s on 16 vCPUs (AMD EPYC).", "Our DFT code, r²SCAN single point with band energies (8 atoms, 100 k-points, bands at 4 k-points): 16 s on 4 vCPUs (Intel Xeon).", "Our DFT code, r²SCAN DFPT Γ-point phonons, permittivity and Born charges with their ground state (8 atoms, 49 k-points, further k-points of its own for the field's response): 14 s on 16 vCPUs (AMD EPYC).", "pydefect, finite-size charge corrections, 16 runs: 2 to 4 s each on 4 vCPUs, summing to 41 s.", "Its runs, timed or not, include those on the perfect crystal, and the semilocal search for the defect's structures."]}}